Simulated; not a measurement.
{"formula": "InSb2Se4Br", "space_group": "C2/m", "property": "relaxed structure and ground state", "method": {"name": "AM05", "program": "VASP 6.6.1", "in_general": "The crystal is relaxed with density functional theory in VASP, a plane-wave PAW code, using AM05, a GGA functional, with spin. DFT starts from a learned potential's guess (PET-MAD or PET-OMat) where that lies near the starting structure, and from the starting structure too where the guess goes far. A few collinear magnetic orders are tried wherever a moment survives, and the relaxation keeps the starting symmetry unless such an order lowers it. All this is at 0 K, for perfectly ordered crystals, without zero-point energy, spin–orbit coupling, a Hubbard U or long-range dispersion forces. VASP gives the energies, forces and stresses, and our own optimiser moves the atoms and the cell, with the stress corrected for the finite cutoff."}, "structure": {"cell": {"a": 21.163, "b": 4.003, "c": 12.22, "beta": 120.28}, "sites": [["In", "4i", 0.163, 0, 0.4338], ["Sb", "4i", 0.2074, 0, 0.0963], ["Sb", "4i", 0.4519, 0, 0.2191], ["Se", "4i", 0.0356, 0, 0.2086], ["Se", "4i", 0.1773, 0, 0.8606], ["Se", "4i", 0.2871, 0, 0.6559], ["Se", "4i", 0.3972, 0, 0.9724], ["Br", "4i", 0.3963, 0, 0.4774]], "relaxed_in": "AM05", "starting_structure": "a measured one from the Crystallography Open Database", "before_relaxation": {"space_group": "C2/m", "cell": {"a": 20.772, "b": 4.002, "c": 11.939, "beta": 118.14}, "sites": [["In", "4i", 0.1627, 0, 0.44], ["Sb", "4i", 0.2023, 0, 0.092], ["Sb", "4i", 0.4529, 0, 0.2226], ["Se", "4i", 0.0384, 0, 0.2147], ["Se", "4i", 0.1798, 0, 0.859], ["Se", "4i", 0.2879, 0, 0.6554], ["Se", "4i", 0.4028, 0, 0.9772], ["Br", "4i", 0.3956, 0, 0.4654]]}}, "values": {"volume_Å3_per_atom": 27.94, "density_g_per_cm3": 5.6, "formation_energy_eV_per_atom": -0.413, "band_gap_eV": 1.03, "least_direct_gap_eV": 1.13, "magnetic_order": "none"}, "measured": ["Measured at an unlisted temperature: a = 20.772 Å, b = 4.002 Å, c = 11.939 Å and β = 118.14° (Wang and Hwu, Chemistry of Materials, 2007; COD 4001461). The relaxed volume is 2.1% larger. In the measured cell, the relaxed fractional coordinates put every atom within 0.14 Å of its measured place."], "notes_on_the_results": {"notes": ["Relaxed InSb₂Se₄Br: space group C2/m, 16 atoms in the primitive cell, 27.94 Å³ per atom, 5.60 g/cm³", "Neighbours: In has 4 Se (1 at 2.66, 1 at 2.71 and 2 at 2.74 Å) and 2 Br at 2.85 Å [InSe₄Br₂ octahedron]. Sb1 has 5 Se (1 at 2.62, 2 at 2.78 and 2 at 2.99 Å) [2 more Se at 3.58 Å]. Sb2 has 5 Se (1 at 2.63, 2 at 2.72 and 2 at 3.12 Å) and 1 Br at 3.47 Å [1 more Br at 3.89 Å]. Se1 has 1 In at 2.71 Å and 2 Sb at 2.72 Å. Se2 has 5 Sb (1 at 2.62, 2 at 2.99 and 2 at 3.12 Å). Se3 has 3 In (1 at 2.66 and 2 at 2.74 Å). Se4 has 3 Sb (1 at 2.63 and 2 at 2.78 Å). Br has 2 In at 2.85 Å (89° apart) and 1 Sb at 3.47 Å. The shortest In–In distance is 3.77 Å.", "The strongest bonds, judged by their lengths, form layers, and the shortest contact between those is Se–Se at 3.36 Å.", "Formation energy: −0.413 eV per atom, from tetragonal In (space group I4/mmm), rhombohedral Sb (space group R-3m), trigonal Se (space group P3_121) and solid Br₂ (space group Cmce).", "Magnetism: no moments survive from a start with parallel spins.", "Band gap (AM05): 1.03 eV, indirect, from a point near k = (0.33, 0, 0.11) to a point near k = (0.67, 0, −0.5). The least direct gap is 1.13 eV, at a point near k = (0.49, 0, 0.03). Here k is in the reciprocal axes of the conventional cell."]}, "run_times": {"this_calculation": ["VASP, AM05 single point (16 atoms, 15 k-points, spin-polarised, light settings): 2.7 min on 32 vCPUs (AMD EPYC).", "The learned potential PET-OMat, finite-difference Hessian to precondition DFT's relaxation, 2 runs (16 atoms): 9 to 11 s each on 4 vCPUs (AMD EPYC).", "VASP, AM05 relaxation, 2 runs (16 atoms): 4.9 min (15 k-points, 5 steps) and 6.5 min (48 k-points, 3 steps) on 32 vCPUs.", "VASP, AM05 single point with band energies (16 atoms, 24 k-points, bands at 91 k-points): 6.6 min on 32 vCPUs (AMD EPYC).", "Together these used 11 vCPU-hours."]}}